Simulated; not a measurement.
{"step": "SiCl3N(CH3)2* → SiCl2N(CH3)2* + Cl*", "face": "C54-TiSi₂(131)", "about": "Part of a network of reactions for the thermal atomic layer deposition of TiSi2 on itself. The slab was cut from the crystal at rev-vdW-DF2's lattice (a = 4.805, b = 8.267, c = 8.541 Å), and is 7.5 Å thick, with its lowest 50% of atoms held and Si and Ti outermost. In rev-vdW-DF2 its surface energy is 10% above that of the lowest face that was tried, (111), at chemical potentials midway between those of the film's equilibria with its two neighbouring solids. In rev-vdW-DF2's tests of this slab with Cl, CO and an adatom, a finer k-mesh than the energies' moved an energy of adsorption by up to 0.01 eV (0.8%), a wider cell (where the site was the same) by 0.008 eV (0.5%), and more held layers by 0.01 eV (0.7%), where the percentages are of those energies' mean size. By rev-vdW-DF2's static energies this ending would take up more Si even at the film's Si-poor limit, so a lone fragment here binds to a face that would probably be partly covered. The film is taken to be this form of the crystal, though it may grow in another, or be amorphous.", "method": "Plane-wave PAW DFT in our DFT code. rev-vdW-DF2 made the structures and vibrations, from starts that learned potentials proposed, and r²SCAN+rVV10, optB88-vdW and RPBE are single points on those structures. optB88-vdW is close kin to rev-vdW-DF2, so their agreement shows little, and RPBE has no dispersion, so it binds large fragments too weakly. A star marks what is adsorbed. Each fragment is alone in its cell on a clean face, where a film that grows is crowded and rough. Energies are electronic, with no zero-point energy unless they say so. The slab is Ti24Si48, with its lowest 36 atoms held, in a cell of 1.11 nm² by 25 Å, with a dipole correction. Its k-mesh is 2×2 shifted for structures and 3×3 shifted for energies, which are extrapolated from a Gaussian smearing of 0.2 eV. Each energy had a search for lower electronic states. rev-vdW-DF2's also tested for a magnet, and the other methods have spin only where it found one. Wavenumbers are with the slab held still, so by the reduced mass the stretch of a bond to one of its atoms is too low, by up to about half where that atom is much the lighter. Reactants and products are each at their lowest found, and apart, from runs that aren't among those timed here. For a metal complex that any cycle doses, a whole silane, H2, O2, O3 and N2O, that is only among the forms in which it lands from the gas. Free molecules and solids were relaxed in rev-vdW-DF2 too, in cells and meshes of their own, and each method has one cutoff for them and the slab. Atoms count as bonded within 1.22 times the sum of their covalent radii plus 0.1 Å, and hollows of different stacking aren't told apart.", "search": "The learned potential PET-MAD began 18 scans and 40 guesses with the bonds half made, and refined the lowest, which it also tried at 24 other places. Another learned potential climbed from 32 copies of the lowest tops. DFT tried 2 of the lowest paths, and a lower one may exist. Moves between sites and conformers are taken to be faster than the step. One calculator jumped between all these structures, which is the likely cause of any warning on its trajectory's energy.", "known_errors": ["Against 15 barriers of small molecules on Ru, Rh, Ir and NiAl, derived from measurements (three are those of functionals that match molecular beams, one of them RPBE), the mean absolute error was 0.41 eV (46% of the mean size) in rev-vdW-DF2, 0.50 (55%) in r²SCAN+rVV10, 0.35 (39%) in optB88-vdW and 0.16 (18%) in RPBE. On average rev-vdW-DF2 put the 7 from the gas 0.56 eV (77%) too low, the 5 splittings on the surface 0.29 eV (31%) too low and the 3 recombinations 0.28 eV (22%) too high. In rev-vdW-DF2, 29 differences between them of over 0.2 eV (0.87 on average) were 58% off, and 86% had the right sign. So rev-vdW-DF2 missed our pass mark (0.2 eV and 25%, with differences under 50% off and 85% right in sign). RPBE met it. Trends between faces are barely tested. No measured case had a halogen, a precursor or a large ligand, or was on Mo or a silicide.", "A random 162 steps were searched again on PET-MAD alone, about three times as hard and from another seed. In rev-vdW-DF2 its top was over 0.1 eV lower (about 14% of a typical barrier) in 24, and that much higher in 11. Only 10 of the lower ones were converged saddles that lead to the products, and those were at most 0.5 eV lower.", "As a test of the program alone, VASP made r²SCAN+rVV10 single points on the same structures for 1099 steps of smaller fragments without spin. Its barriers differed from our DFT code's by a mean 0.004 eV (0.6% of their mean size), and by at most 0.03."], "outcome": "The top is a saddle that was converged on DFT's forces, with a negative curvature along its mode. DFT relaxations from its two sides gave the structures before and after it. Those could stop at 0.05 eV/Å, so either may be a shelf and no true minimum.", "top_above_the_reactants_eV": {"rev-vdW-DF2": 0.13, "r²SCAN+rVV10": 0.22, "optB88-vdW": 0.18, "RPBE": 0.39, "range": "0.26 eV, 113% of their mean size (0.09 eV without RPBE)"}, "top_above_the_free_molecule_eV": {"rev-vdW-DF2": -1.06, "r²SCAN+rVV10": -1.05, "optB88-vdW": -1.13, "RPBE": 0.58, "range": "1.71 eV, 179% of their mean size (0.08 eV without RPBE)", "signs": "differ, but only by RPBE's"}, "reaction_energy_eV": {"rev-vdW-DF2": -2.21, "r²SCAN+rVV10": -2.08, "optB88-vdW": -2.16, "RPBE": -1.98, "range": "0.23 eV, 11% of their mean size (0.13 eV without RPBE)", "signs": "agree"}, "rates": {"about": "By transition-state theory, at kT/h over the highest in free energy of the top and the two sides, with no tunnelling, diffusion or count of equivalent paths. Where two fragments meet, a constant is per site, and is to be multiplied by both coverages. The adsorbate's atoms vibrate harmonically on a rigid slab, with imaginary modes and those under 50 cm⁻¹ raised to that, which understates the entropy of what is loosely bound.", "°C": [200, 300, 400], "forward": {"rev-vdW-DF2_zero_point_change_to_the_top_eV": -0.03, "rev-vdW-DF2_prefactor_over_the_top_at_300_°C_per_s": "2.3e+12", "log10_rate_constant_per_s": {"rev-vdW-DF2": [11.3, 11.5, 11.6], "r²SCAN+rVV10": [10.3, 10.7, 10.9], "optB88-vdW": [10.7, 11.0, 11.2], "RPBE": [8.5, 9.2, 9.7], "range": [2.8, 2.3, 1.9], "range_without_RPBE": [1.0, 0.8, 0.7]}}, "backward": {"rev-vdW-DF2_zero_point_change_to_the_top_eV": 0.01, "rev-vdW-DF2_prefactor_over_the_top_at_300_°C_per_s": "1.7e+12", "log10_rate_constant_per_s": {"rev-vdW-DF2": [-12.7, -8.4, -5.3], "r²SCAN+rVV10": [-12.3, -8.1, -5.1], "optB88-vdW": [-12.8, -8.5, -5.4], "RPBE": [-13.1, -8.7, -5.6], "range": [0.8, 0.6, 0.5], "range_without_RPBE": [0.5, 0.4, 0.3]}}, "from_the_gas": {"about": "Of an ideal gas that is trapped at every collision, and then either leaves or takes this step, on 15 sites a nm².", "collisions_per_site_and_s_at_10_Pa": [6000.0, 5500.0, 5100.0], "log10_chance_per_collision": {"rev-vdW-DF2": [0.0, 0.0, 0.0], "r²SCAN+rVV10": [0.0, 0.0, 0.0], "optB88-vdW": [0.0, 0.0, 0.0], "RPBE": [-12.8, -11.5, -10.6], "range": [12.8, 11.5, 10.6], "range_without_RPBE": [0.0, 0.0, 0.0]}}}, "in_rev-vdW-DF2": {"apart": {"SiCl3N(CH3)2*": "N to 1 Ti", "SiCl2N(CH3)2*": "N to 1 Ti; Si to 2 Ti; Cl to 1 Ti", "Cl*": "Cl to 1 Ti"}, "along_the_path": {"before": {"eV_against_the_top_on_the_structures_mesh": -0.11, "parting_Si10–Cl11_Å": 2.07, "bonded": "N to 1 Ti"}, "top": {"eV_against_the_top_on_the_structures_mesh": 0.0, "parting_Si10–Cl11_Å": 2.16, "bonded": "N to 1 Ti; Cl to 1 Ti (×2)"}, "after": {"eV_against_the_top_on_the_structures_mesh": -1.29, "parting_Si10–Cl11_Å": 3.75, "bonded": "N to 1 Ti; Si to 1 Si and 1 Ti; Cl to 1 Ti"}}, "at_the_top": {"bonds_to_the_slab_Å": {"N5–Ti(s)": [2.3], "Cl11–Ti(s)": [2.67], "Cl12–Ti(s)": [2.96]}, "own_bonds_Å": {"C1–N5": 1.5, "N5–C6": 1.5, "N5–Si10": 1.79, "Si10–Cl11": 2.16, "Si10–Cl12": 2.08, "Si10–Cl13": 2.09}, "bader_charge_e": -0.29, "bader_charges_e": {"C1": 0.26, "N5": -1.44, "C6": 0.25, "Si10": 2.67, "Cl11": -0.74, "Cl12": -0.76, "Cl13": -0.72}, "work_function_eV": {"clean": 4.38, "with_it": 3.96}, "d_band_centre_of_the_bonded_atoms_when_clean_eV": 1.04, "largest_move_of_a_slab_atom_Å": 0.13, "wavenumbers_cm-1": "108i 35 55 65 72 100 120 154 167 191 211 218 237 255 283 300 391 448 478 525 628 849 979 1073 1077 1133 1198 1383 1410 1417 1427 1438 1445 2919 2925 2992 3001 3019 3024", "structure_Å": "C1 0.00 0.00 2.89; H2 0.30 0.98 2.49; H3 0.06 0.01 3.99; H4 -1.04 -0.19 2.58; N5 0.91 -1.05 2.34; C6 2.28 -0.81 2.92; H7 2.23 -0.82 4.02; H8 2.62 0.18 2.57; H9 2.99 -1.57 2.57; Si10 0.31 -2.70 2.70; Cl11 -1.73 -3.33 2.39; Cl12 1.75 -4.16 2.39; Cl13 0.18 -2.69 4.79; Ti(s) 1.16 -1.05 0.05; Ti(s) -2.44 -4.29 0.00; Ti(s) 2.12 -4.06 -0.54"}}, "notes": ["SiCl3N(CH3)2* is taken as it lands from the gas, with no full bond from its Si to the slab. A form with one may be much lower, and may be the one in which it lands on another face.", "In RPBE the reactant lies above the free molecule at this structure, so that method's rates here mean little."], "run_times": ["a search for a fragment's poses with the learned potential PET-MAD (85 atoms): 828 s on 16 vCPUs (Intel Xeon).", "a search for a step's saddles with the learned potential PET-MAD (85 atoms): 2,311 s on 16 vCPUs (Intel Xeon).", "rev-vdW-DF2 search for a saddle and its ends in our DFT code, with the learned potential PET-MAD choosing the steps (85 atoms): 585 s on 16 vCPUs (AMD EPYC).", "rev-vdW-DF2 relaxation of a slab in our DFT code (72 atoms): 31 s on 16 vCPUs (AMD EPYC).", "rev-vdW-DF2 single point on a slab in our DFT code, with a search for lower electronic states, 3 runs (72 to 85 atoms): 14 to 473 s each on 16 vCPUs (AMD EPYC, Intel Xeon).", "r²SCAN+rVV10 single point on a slab in our DFT code, with a search for lower electronic states, 2 runs (72 to 85 atoms): 104 to 231 s each on 16 vCPUs (AMD EPYC, Intel Xeon).", "optB88-vdW single point on a slab in our DFT code, with a search for lower electronic states, 2 runs (72 to 85 atoms): 31 to 51 s each on 16 vCPUs (AMD EPYC).", "RPBE single point on a slab in our DFT code, with a search for lower electronic states, 2 runs (72 to 85 atoms): 40 to 68 s each on 16 vCPUs (Intel Xeon).", "searches for saddles and their ends with a learned potential, and not DFT (85 atoms): 11 s on one shared H100.", "rev-vdW-DF2 force constants of an adsorbate by finite differences in our DFT code, 3 runs (85 atoms): 424 to 485 s each on 16 vCPUs (AMD EPYC, Intel Xeon)."]}